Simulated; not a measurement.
{"formula": "Na2CuAlF7", "space_group": "Imma", "property": "refractive index and optical absorption", "method": {"name": "r²SCAN by independent particles, moved to HSE06's gap, without excitons, local fields, phonons or spin–orbit coupling", "program": "dft", "known_error": "We have no test on magnets, and in our tests on 54 other crystals with direct gaps over 1.2 eV, it missed the refractive index measured below the gap by 3% on average."}, "notes": ["The onsets share the error of HSE06's gap. In our tests on 44 magnetic insulators of 3d metals, HSE06 missed the measured gap, mostly an edge of absorption, by 0.7 eV on average, and was usually too wide.", "The remaining notes are on the crystal's structure and ground state.", "r²SCAN can choose the wrong magnetic order, or give one to a crystal that really has none."], "caution": "Some of these results are doubtful; see the notes after them.", "structure": {"cell": {"a": 6.885, "b": 10.171, "c": 7.437}, "sites": [["Na", "4a", 0, 0, 0], ["Na", "4c", 0.25, 0.25, 0.25], ["Cu", "4d", 0.25, 0.25, 0.75], ["Al", "4b", 0, 0, 0.5], ["F", "4e", 0, 0.25, 0.8529], ["F", "8h", 0, 0.0794, 0.2772], ["F", "16j", 0.1911, 0.1126, 0.5581]], "relaxed_in": "r²SCAN", "starting_structure": "a calculated one from the Open Quantum Materials Database"}, "values": {"refractive_index_at_long_wavelengths": 1.38, "electronic_permittivity": 1.89, "refractive_index_at_589_nm": 1.38, "refractive_index_at_589_nm_by_polarisation": {"along a": 1.4, "along b": 1.37, "along c": 1.37}, "birefringence_at_long_wavelengths": 0.029, "birefringence_at_589_nm": 0.031, "abbe_number": 77, "onset_of_direct_absorption_at_1_per_μm_eV": 4.53, "onset_above_band_gap_eV": 0.13, "onset_of_direct_absorption_at_10_per_μm_eV": 4.62, "direct_absorption_at_589_nm_per_μm": 0, "efficiency_of_an_ideal_solar_cell_0.5_μm_thick_by_direct_absorption_percent": 0.0}, "ground_state": {"method": "r²SCAN", "program": "dft", "energy_above_hull_meV_per_atom": 19, "magnetic_order": "antiferromagnetic"}, "notes_on_the_results": {"notes": ["Every transition is moved up by 3.41 eV, which makes the least direct gap 4.40 eV, as in HSE06. That is also its band gap.", "The transition across r²SCAN's least direct gap is forbidden or nearly so: its Kane energy 2|p|²/m is under 0.01 eV. No transition at that point up to 3.0 eV higher has a mean Kane energy of 1 eV.", "Some polarisation reaches 1 per μm at 4.52 eV, and each has done so by 5.34 eV. But they don't all reach it at once until 7.57 eV. By axis, it is first reached at 5.33 eV along a, 4.52 eV along b and 4.53 eV along c.", "Up to 11 eV, the mean ε₂, smoothed by 0.1 eV, has 5 peaks, of which the lowest in energy and the most prominent are 0.28 at 4.6 eV, 0.49 at 6.3 eV, 0.51 at 6.9 eV and 0.43 at 8.6 eV.", "The shift exceeds the gap that it corrects, so the strength of the absorption near the edge is uncertain. Where that absorption is strong, the index is uncertain too, even at long wavelengths. In a magnet one shift for all transitions is crude, and those within an ion's own shell, which colour many such crystals, are missing.", "The remaining notes are on the crystal's structure and ground state.", "Without a U, the gap in r²SCAN of a compound with moments on an open d shell can be several times too narrow."]}, "run_times": {"this_property": ["HSE06 single point with band energies (44 atoms, 18 k-points, bands at 6 k-points, spin-polarised): 79 s on 32 vCPUs (Intel Xeon).", "r²SCAN single point with independent-particle optics (44 atoms, 72 k-points, 36-point k-mesh for the optics, 296 bands, k·p interpolation between the k-points, spin-polarised): 70 s on 16 vCPUs (AMD EPYC).", "r²SCAN single point with independent-particle optics (44 atoms, 72 k-points, 1 k-point for the optics, 55 empty bands, spin-polarised): 82 s on 16 vCPUs (Intel Xeon).", "Together these used 83 vCPU-minutes."]}}